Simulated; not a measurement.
{"formula": "Cs2PaBr6", "space_group": "Fm-3m", "property": "refractive index and optical absorption", "method": {"name": "r²SCAN+rVV10 by independent particles, moved to HSE06's gap, without excitons, local fields, phonons or spin–orbit coupling", "program": "dft", "known_error": "We have no test on magnets, and in our tests on 54 other crystals with direct gaps over 1.2 eV, it missed the refractive index measured below the gap by 3% on average."}, "notes": ["Spin–orbit coupling, which is left out, splits a partly filled f shell, and may change the gap and this spectrum markedly.", "The onsets share the error of HSE06's gap. We have no test on such magnets, and in our tests on four magnetic dioxides of actinides HSE06 missed the measured gap by 0.3 eV on average.", "The remaining notes are on the crystal's structure and ground state.", "Few compounds of Pa have been made, so a missing competing phase is likelier than usual.", "A partly filled 5f shell has several states in r²SCAN, and a calculation can end in one that is up to 0.1 eV per atom above the lowest, with another gap and another ranking of the magnetic orders.", "r²SCAN puts the filled 5f levels of protactinium too high and the empty ones too low, so the real gap may be much wider than r²SCAN's, as it was by 1.5 to 2 eV in our tests of three dioxides.", "With spin–orbit coupling a gap in r²SCAN+rVV10 is usually too narrow, so it needn't be nearer the real one than the gap without.", "r²SCAN+rVV10 can choose the wrong magnetic order, or give one to a crystal that really has none."], "caution": "Some of these results are doubtful; see the notes after them.", "values": {"refractive_index_at_long_wavelengths": 1.75, "electronic_permittivity": 3.07, "refractive_index_at_589_nm": 1.78, "abbe_number": 40, "onset_of_direct_absorption_at_1_per_μm_eV": 4.41, "onset_above_band_gap_eV": 1.11, "onset_of_direct_absorption_at_10_per_μm_eV": 6.17, "direct_absorption_at_589_nm_per_μm": 0, "efficiency_of_an_ideal_solar_cell_0.5_μm_thick_by_direct_absorption_percent": 0.0}, "structure": {"cell": {"a": 11.042}, "sites": [["Cs", "8c", 0.25, 0.25, 0.25], ["Pa", "4a", 0, 0, 0], ["Br", "24e", 0.253, 0, 0]], "relaxed_in": "r²SCAN+rVV10", "starting_structure": "a calculated one from the Open Quantum Materials Database"}, "ground_state": {"method": "r²SCAN+rVV10", "program": "dft", "energy_above_hull_meV_per_atom": 0, "magnetic_order": "ferromagnetic", "kind_of_order_is_decided_in_this_method": false}, "notes_on_the_results": {"notes": ["Every transition is moved up by 2.09 eV, which makes the least direct gap 3.30 eV, as in HSE06. That is also its band gap.", "The transition across r²SCAN+rVV10's least direct gap, at L, is forbidden or nearly so: its Kane energy 2|p|²/m is under 0.01 eV. No transition at that point up to 3.0 eV higher has a mean Kane energy of 1 eV.", "Direct absorption that is under 1 per μm, but can still matter in a thick piece, begins at the least direct gap of 3.30 eV.", "Up to 10 eV, the mean ε₂, smoothed by 0.1 eV, has peaks of 0.24 at 4.7 eV, 1.8 at 6.5 eV and 3.9 at 8.0 eV.", "The shift exceeds the gap that it corrects, so the strength of the absorption near the edge is uncertain. Where that absorption is strong, the index is uncertain too, even at long wavelengths. In a magnet one shift for all transitions is crude, and those within an ion's own shell, which colour many such crystals, are missing. With Pa, spin–orbit coupling could lower the edge by anything from almost nothing to about 1.2 eV, and no value from this spectrum is corrected for that. If p, d or f levels of Pa form a band edge, spin–orbit coupling mixes them, which can brighten a weak or forbidden transition, though not one that parity forbids. r²SCAN+rVV10 misplaces the f levels of Pa, so the transitions from or to them are unreliable.", "The remaining notes are on the crystal's structure and ground state.", "The crystal's relaxation began in space group I4/mmm with 9 atoms in the primitive cell, and ended within 0.03 Å of the higher symmetry of space group Fm-3m.", "The ground state's moments on protactinium are the spins alone, without the orbital moments that spin–orbit coupling brings. The real moments on protactinium, and their order, may be quite different, or they may vanish.", "The magnetic order is undecided, since the lowest states are too close to rank with confidence. The spins lie 7.8 Å or more apart and hardly couple, so they would be paramagnetic at all but the lowest temperatures.", "The gap depends on the order: in r²SCAN+rVV10 and on the same k-points, another state, with opposed spins and no net moment, has a gap that is 0.06 eV wider."]}, "run_times": {"this_property": ["HSE06 single point with band energies, 2 runs (9 atoms, 3×3×3 k-mesh, bands at 5 k-points, spin-polarised): 2.1 to 4.9 min each on 16 vCPUs (Intel Xeon).", "PBEsol+U single point, 2 runs (9 atoms, 2×2×2 k-mesh, spin-polarised): 7 to 9 s each on 4 vCPUs (Intel Xeon).", "PBEsol+U search for the lowest filling of the orbitals (9 atoms, 2×2×2 k-mesh, spin-polarised, light settings): 6 s on 4 vCPUs (Intel Xeon).", "r²SCAN+rVV10 single point with independent-particle optics, 2 runs (9 atoms, 128 k-points, spin-polarised): 91 s (1 k-point for the optics, 28 empty bands) and 12 min (69 empty bands, k·p interpolation between the k-points) on 4 vCPUs (Intel Xeon).", "Together these used 2.8 vCPU-hours."]}}